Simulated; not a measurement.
{"series": "A free film of a compound in the phase monoclinic (P2₁/c) with (001) faces, 6 layers of cations thick, at -3% biaxial strain, bare", "what_changes": "the compound", "about": "These values are gathered from the members' own records, and the series may have further members that aren't given here. A pair of members is compared in the methods that have both. The methods disagree on it if two put it in opposite orders, each by more than any stated margin, and it's otherwise too close to tell if one is within that margin. Signs are counted likewise. A percentage is null where the mean size is within the margin. Agreement between methods doesn't show that they're right.", "quantities": [{"quantity": "the mean surface energy of its two faces, in J/m²", "methods_and_checks": ["Single points, in VASP unless another code is named, on r²SCAN+rVV10 structures that the learned potential PET-MAD searched, at 0 K with static nuclei. One-shot HSE06 is HSE06's energy and levels on r²SCAN+rVV10's orbitals, without self-consistency. r²SCAN+rVV10's bare surface energies, as means over Wulff shapes, against 17 measured on oxides, nearly all by calorimetry on powders: 28% off on average (our mark is 25%), and 7 are too large in size; the changes between them are 79% off (mark 50%), and 37 of 49 go the right way. This missed our marks. The measurements disagree too: monoclinic ZrO2 has 3.45 J/m² by its heat of solution (Radha et al., 2009), and 1.93 by that of adsorbing water (Drazin and Castro, 2015). r²SCAN+rVV10's shifts of the outer atoms, against 18 from diffraction on TiO2, Al2O3, MgO and ZnO: 64% off on average (our mark is 40%), and 12 are too large in size; 16 of 18 have the right sign. This missed our marks. A search with twice the effort, from another seed, found a lower form, by over 0.02 J/m², in 0 of 40 bare films that keep their phase. The largest gain was 0.00 J/m², or 0% of their mean surface energy. The records give the forms so found, but a film with no such start may have missed as much."], "members": [{"member": "HfO2", "r²SCAN+rVV10": 1.869, "r²SCAN": 1.603, "PBEsol": 1.547, "LDA": 1.859, "one-shot HSE06": 1.458, "HSE06": 1.455}, {"member": "ZrO2", "r²SCAN+rVV10": 1.666, "r²SCAN": 1.426, "PBEsol": 1.404, "LDA": 1.704, "one-shot HSE06": 1.335, "HSE06": 1.335}, {"member": "Hf0.5Zr0.5O2", "r²SCAN+rVV10": 1.761, "r²SCAN": 1.509, "PBEsol": 1.473, "LDA": 1.779, "one-shot HSE06": 1.394, "HSE06": 1.392}], "agreement": {"margin": 0.02, "all methods": {"on_each_member's_sign": {"agree": 3, "disagree": 0}, "on_each_pair's_order": {"agree": 3, "disagree": 0}}, "r²SCAN against r²SCAN+rVV10": {"on_each_member's_sign": {"agree": 3, "disagree": 0}, "on_each_pair's_order": {"agree": 3, "disagree": 0}, "mean_difference": -0.253, "mean_absolute_difference_as_percent_of_the_mean_size": 14.3, "mean_absolute_difference_in_changes_between_members_as_percent_of_their_mean_size": 12.8}, "PBEsol against r²SCAN+rVV10": {"on_each_member's_sign": {"agree": 3, "disagree": 0}, "on_each_pair's_order": {"agree": 3, "disagree": 0}, "mean_difference": -0.291, "mean_absolute_difference_as_percent_of_the_mean_size": 16.5, "mean_absolute_difference_in_changes_between_members_as_percent_of_their_mean_size": 29.6}, "LDA against r²SCAN+rVV10": {"on_each_member's_sign": {"agree": 3, "disagree": 0}, "on_each_pair's_order": {"agree": 3, "disagree": 0}, "mean_difference": 0.0153, "mean_absolute_difference_as_percent_of_the_mean_size": 1.2, "mean_absolute_difference_in_changes_between_members_as_percent_of_their_mean_size": 23.6}, "one-shot HSE06 against r²SCAN+rVV10": {"on_each_member's_sign": {"agree": 3, "disagree": 0}, "on_each_pair's_order": {"agree": 3, "disagree": 0}, "mean_difference": -0.37, "mean_absolute_difference_as_percent_of_the_mean_size": 20.9, "mean_absolute_difference_in_changes_between_members_as_percent_of_their_mean_size": 39.4}, "HSE06 against r²SCAN+rVV10": {"on_each_member's_sign": {"agree": 3, "disagree": 0}, "on_each_pair's_order": {"agree": 3, "disagree": 0}, "mean_difference": -0.371, "mean_absolute_difference_as_percent_of_the_mean_size": 21.0, "mean_absolute_difference_in_changes_between_members_as_percent_of_their_mean_size": 40.9}}}, {"quantity": "the film's energy over the compound's usual crystal, in meV per cation", "methods_and_checks": ["Single points, in VASP unless another code is named, on r²SCAN+rVV10 structures that the learned potential PET-MAD searched, at 0 K with static nuclei. One-shot HSE06 is HSE06's energy and levels on r²SCAN+rVV10's orbitals, without self-consistency. r²SCAN+rVV10's bare surface energies, as means over Wulff shapes, against 17 measured on oxides, nearly all by calorimetry on powders: 28% off on average (our mark is 25%), and 7 are too large in size; the changes between them are 79% off (mark 50%), and 37 of 49 go the right way. This missed our marks. The measurements disagree too: monoclinic ZrO2 has 3.45 J/m² by its heat of solution (Radha et al., 2009), and 1.93 by that of adsorbing water (Drazin and Castro, 2015). r²SCAN+rVV10's shifts of the outer atoms, against 18 from diffraction on TiO2, Al2O3, MgO and ZnO: 64% off on average (our mark is 40%), and 12 are too large in size; 16 of 18 have the right sign. This missed our marks. A search with twice the effort, from another seed, found a lower form, by over 0.02 J/m², in 0 of 40 bare films that keep their phase. The largest gain was 0.00 J/m², or 0% of their mean surface energy. The records give the forms so found, but a film with no such start may have missed as much."], "members": [{"member": "HfO2", "r²SCAN+rVV10": 573.3, "r²SCAN": 512.8, "PBEsol": 486.9, "LDA": 531.4, "one-shot HSE06": 464.9, "HSE06": 463.0}, {"member": "ZrO2", "r²SCAN+rVV10": 519.8, "r²SCAN": 463.7, "PBEsol": 437.9, "LDA": 487.9, "one-shot HSE06": 421.5, "HSE06": 422.3}, {"member": "Hf0.5Zr0.5O2", "r²SCAN+rVV10": 545.7, "r²SCAN": 487.4, "PBEsol": 461.9, "LDA": 509.4, "one-shot HSE06": 442.3, "HSE06": 441.7}], "agreement": {"margin": 3.0, "all methods": {"on_each_member's_sign": {"agree": 3, "disagree": 0}, "on_each_pair's_order": {"agree": 3, "disagree": 0}}, "r²SCAN against r²SCAN+rVV10": {"on_each_member's_sign": {"agree": 3, "disagree": 0}, "on_each_pair's_order": {"agree": 3, "disagree": 0}, "mean_difference": -58.3, "mean_absolute_difference_as_percent_of_the_mean_size": 10.7, "mean_absolute_difference_in_changes_between_members_as_percent_of_their_mean_size": 8.2}, "PBEsol against r²SCAN+rVV10": {"on_each_member's_sign": {"agree": 3, "disagree": 0}, "on_each_pair's_order": {"agree": 3, "disagree": 0}, "mean_difference": -84.0, "mean_absolute_difference_as_percent_of_the_mean_size": 15.4, "mean_absolute_difference_in_changes_between_members_as_percent_of_their_mean_size": 8.4}, "LDA against r²SCAN+rVV10": {"on_each_member's_sign": {"agree": 3, "disagree": 0}, "on_each_pair's_order": {"agree": 3, "disagree": 0}, "mean_difference": -36.7, "mean_absolute_difference_as_percent_of_the_mean_size": 6.7, "mean_absolute_difference_in_changes_between_members_as_percent_of_their_mean_size": 18.7}, "one-shot HSE06 against r²SCAN+rVV10": {"on_each_member's_sign": {"agree": 3, "disagree": 0}, "on_each_pair's_order": {"agree": 3, "disagree": 0}, "mean_difference": -103.0, "mean_absolute_difference_as_percent_of_the_mean_size": 18.9, "mean_absolute_difference_in_changes_between_members_as_percent_of_their_mean_size": 18.9}, "HSE06 against r²SCAN+rVV10": {"on_each_member's_sign": {"agree": 3, "disagree": 0}, "on_each_pair's_order": {"agree": 3, "disagree": 0}, "mean_difference": -104.0, "mean_absolute_difference_as_percent_of_the_mean_size": 19.0, "mean_absolute_difference_in_changes_between_members_as_percent_of_their_mean_size": 23.9}}}, {"quantity": "the film's gap, in eV", "methods_and_checks": ["Single points, in VASP unless another code is named, on r²SCAN+rVV10 structures that the learned potential PET-MAD searched, at 0 K with static nuclei. One-shot HSE06 is HSE06's energy and levels on r²SCAN+rVV10's orbitals, without self-consistency. The crystals' ionisation energies in HSE06, one-shot or self-consistent, against 9 from photoemission on oxides and GaN: 7% off on average (our mark is 10%), and 3 are too large in size; the changes between them are 71% off (mark 50%), and 24 of 27 go the right way. This missed our marks. A search with twice the effort, from another seed, found a lower form, by over 0.02 J/m², in 0 of 40 bare films that keep their phase. The largest gain was 0.00 J/m², or 0% of their mean surface energy. The records give the forms so found, but a film with no such start may have missed as much. One-shot gaps are wider than self-consistent ones by 10% in TiO2, 32% in CeO2, and within 5% of them in our other compounds that had both."], "members": [{"member": "HfO2", "r²SCAN+rVV10": 4.35, "one-shot HSE06": 5.57, "HSE06": 5.46}, {"member": "ZrO2", "r²SCAN+rVV10": 4.12, "one-shot HSE06": 5.32, "HSE06": 5.21}, {"member": "Hf0.5Zr0.5O2", "r²SCAN+rVV10": 4.0, "one-shot HSE06": 5.23, "HSE06": 5.12}], "agreement": {"margin": 0.05, "all methods": {"on_each_member's_sign": {"agree": 3, "disagree": 0}, "on_each_pair's_order": {"agree": 3, "disagree": 0}}, "one-shot HSE06 against r²SCAN+rVV10": {"on_each_member's_sign": {"agree": 3, "disagree": 0}, "on_each_pair's_order": {"agree": 3, "disagree": 0}, "mean_difference": 1.22, "mean_absolute_difference_as_percent_of_the_mean_size": 29.3, "mean_absolute_difference_in_changes_between_members_as_percent_of_their_mean_size": 8.6}, "HSE06 against r²SCAN+rVV10": {"on_each_member's_sign": {"agree": 3, "disagree": 0}, "on_each_pair's_order": {"agree": 3, "disagree": 0}, "mean_difference": 1.11, "mean_absolute_difference_as_percent_of_the_mean_size": 26.6, "mean_absolute_difference_in_changes_between_members_as_percent_of_their_mean_size": 8.6}}}, {"quantity": "the crystal's ionisation energy through the film's faces, as their mean, in eV", "methods_and_checks": ["Single points, in VASP unless another code is named, on r²SCAN+rVV10 structures that the learned potential PET-MAD searched, at 0 K with static nuclei. One-shot HSE06 is HSE06's energy and levels on r²SCAN+rVV10's orbitals, without self-consistency. The crystals' ionisation energies in HSE06, one-shot or self-consistent, against 9 from photoemission on oxides and GaN: 7% off on average (our mark is 10%), and 3 are too large in size; the changes between them are 71% off (mark 50%), and 24 of 27 go the right way. This missed our marks. A search with twice the effort, from another seed, found a lower form, by over 0.02 J/m², in 0 of 40 bare films that keep their phase. The largest gain was 0.00 J/m², or 0% of their mean surface energy. The records give the forms so found, but a film with no such start may have missed as much. One-shot gaps are wider than self-consistent ones by 10% in TiO2, 32% in CeO2, and within 5% of them in our other compounds that had both."], "members": [{"member": "HfO2", "r²SCAN+rVV10": 8.09, "one-shot HSE06": 8.82, "HSE06": 8.82}, {"member": "ZrO2", "r²SCAN+rVV10": 7.95, "one-shot HSE06": 8.68, "HSE06": 8.69}, {"member": "Hf0.5Zr0.5O2", "r²SCAN+rVV10": 8.0, "one-shot HSE06": 8.73, "HSE06": 8.73}], "agreement": {"margin": 0.05, "all methods": {"on_each_member's_sign": {"agree": 3, "disagree": 0}, "on_each_pair's_order": {"agree": 2, "disagree": 0, "too_close_to_tell": 1}}, "one-shot HSE06 against r²SCAN+rVV10": {"on_each_member's_sign": {"agree": 3, "disagree": 0}, "on_each_pair's_order": {"agree": 2, "disagree": 0, "too_close_to_tell": 1}, "mean_difference": 0.73, "mean_absolute_difference_as_percent_of_the_mean_size": 9.1, "mean_absolute_difference_in_changes_between_members_as_percent_of_their_mean_size": 0.0}, "HSE06 against r²SCAN+rVV10": {"on_each_member's_sign": {"agree": 3, "disagree": 0}, "on_each_pair's_order": {"agree": 2, "disagree": 0, "too_close_to_tell": 1}, "mean_difference": 0.733, "mean_absolute_difference_as_percent_of_the_mean_size": 9.2, "mean_absolute_difference_in_changes_between_members_as_percent_of_their_mean_size": 7.1}}}, {"quantity": "the mean surface stress, in N/m", "methods_and_checks": ["Single points, in VASP unless another code is named, on r²SCAN+rVV10 structures that the learned potential PET-MAD searched, at 0 K with static nuclei. One-shot HSE06 is HSE06's energy and levels on r²SCAN+rVV10's orbitals, without self-consistency. It hasn't been checked against measurements. A search with twice the effort, from another seed, found a lower form, by over 0.02 J/m², in 0 of 40 bare films that keep their phase. The largest gain was 0.00 J/m², or 0% of their mean surface energy. The records give the forms so found, but a film with no such start may have missed as much."], "members": [{"member": "HfO2", "r²SCAN+rVV10": 5.22}, {"member": "ZrO2", "r²SCAN+rVV10": 4.43}, {"member": "Hf0.5Zr0.5O2", "r²SCAN+rVV10": 4.86}]}]}